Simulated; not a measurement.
{"formula": "NpNi2", "space_group": "Fd-3m", "property": "electric field gradients and quadrupole couplings", "method": {"name": "r²SCAN", "program": "our DFT code", "known_error": "In our tests on 74 crystals, none a known magnet or with a U, 83 quadrupole couplings lay typically 10% from the measured ones, but small ones can be far off, and in four salts with nearly degenerate d orbitals Fe's Mössbauer splittings were mostly 1.6 to 3 times too large."}, "notes": ["The gradients are for atoms at rest. Vzz is the tensor's principal value of largest size. A coupling is the size of eQVzz/h, for the isotope's tabulated quadrupole moment Q (Stone, IAEA, INDC(NDS)-0833, 2021).", "Spin–orbit coupling is left out, which can move the gradients at and beside Np. In our tests it moved some heavy elements' by next to nothing, and Bi's in Bi₂Se₃ by over half.", "The gradient at Ni is less sure than the known error says. In our repeats of gradients over 0.3 × 10²¹ V/m² that passed our other checks, our DFT code's and VASP's sizes differed by over a quarter at 17 of 48 sites of Ni and 12 of 44 of Ir, against 4% of all others.", "The remaining notes are on the crystal's structure and ground state.", "A partly filled 5f shell has several states in r²SCAN, and a calculation can end in one that is up to 0.1 eV per atom above the lowest, with another gap and another ranking of the magnetic orders. In our tests, r²SCAN's volumes for metals with moments on uranium, plutonium or americium ran from 6% too small to 15% too large.", "The ground state's moments on neptunium are the spins alone, without the orbital moments that spin–orbit coupling brings. The real moments on neptunium, and their order, may be quite different, and in many such metals they vanish.", "DFT can miss strong correlation in the 5f bands of neptunium, so the real states at the Fermi level may be quite different.", "r²SCAN can give a metal moments that are too large, or that the real one lacks, and can choose the wrong order."], "caution": "Some of these results are doubtful; see the notes after them.", "structure": {"origin_choice": 2, "cell": {"a": 7.096}, "sites": [["Np", "8a", 0.125, 0.125, 0.125], ["Ni", "16d", 0.5, 0.5, 0.5]], "relaxed_in": "r²SCAN", "starting_structure": "a measured one from the Crystallography Open Database"}, "values": {"sites": {"Np": {"Vzz_1e21_V_per_m2": null}, "Ni": {"Vzz_1e21_V_per_m2": -3.2, "asymmetry": 0.04, "Vzz_axis": "along ⟨111⟩", "isotope": "61Ni", "quadrupole_coupling_size_MHz": 12.5, "highest_NQR_line_MHz": 6.26}}}, "ground_state": {"method": "r²SCAN", "program": "our DFT code", "energy_above_hull_meV_per_atom": 0, "magnetic_order": "antiferromagnetic"}, "notes_on_the_results": {"notes": ["In 10²¹ V/m², Vzz comes out as +3.05 (asymmetry 0.96) at Np. That isn't given as a value, since the f shell may be partly filled, and this calculation can't be relied on for which of its orbitals are filled.", "Among the atoms of Ni, Vzz lies along 4 different directions.", "By Löwdin's projections, Ni's d orbitals hold 8.80 electrons, and dxy + dx²−y² − (dxz + dyz)/2 − dz² is +0.05, with z along the axis of Vzz. These counts move charge from anions to cations, so they compare only between sites with like neighbours, and to about 0.03 electron. A positive imbalance makes Vzz more positive, but uneven p orbitals, which aren't counted, often outweigh it.", "The gradients are those of the magnetic state, whose order, uneven filling of the orbitals or slight distortion can give a site a gradient or an asymmetry that the structure's symmetry forbids. Where it makes a site's atoms differ, the largest is given. Vzz runs from −3.20 to −3.07 at Ni. An NQR line leaves out the hyperfine field of that order, which would split it.", "Where the asymmetry is near 1, Vzz's sign and axis say little.", "The remaining notes are on the crystal's structure and ground state.", "In its magnetic order, a distortion strains the crystal by up to 1.2% and shifts atoms by up to 0.02 Å, which is averaged out in the structure that is given."]}, "run_times": {"this_property": ["Our DFT code, r²SCAN single point with electric field gradients, 2 runs (12 atoms, spin-polarised): 52 s (490 k-points) and 85 s (972 k-points) on 16 vCPUs (AMD EPYC).", "Our DFT code, r²SCAN single point (12 atoms, 490 k-points, spin-polarised): 53 s on 16 vCPUs (AMD EPYC).", "Together these used 51 vCPU-minutes."]}}